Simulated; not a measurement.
{"formula": "In2SnTe4", "space_group": "I-4", "property": "Pockels effect", "method": {"name": "r²SCAN perturbation theory for χ⁽²⁾, the Raman tensors and the Born charges, and r²SCAN+rVV10 finite displacements for the vibrations at Γ, in a clamped cell at 0 K and at low optical frequency", "program": "The DFT code, with our own scripts for combining those by Veithen, Gonze and Ghosez's formula", "known_error": "In our tests on three crystals whose gaps in r²SCAN are under 1.5 eV, CdSe's r was 0.9 times the measured one, GaAs's 1.4 times, and CuCl's had the wrong sign."}, "notes": ["r is in Voigt's notation, with x, y and z along a, b and c. Symmetry gives the entries that aren't listed, and all change sign in the inverted crystal.", "Each largest value is over all polarisations of the light and directions of the field. The field's sense, which isn't given, is the one that makes r positive, and its parts' signs follow that.", "A field E changes the refractive index n by −n³rE/2.", "The values leave out spin–orbit coupling."], "caution": "The crystal's structure or ground state is in some doubt; see the notes after the results.", "values": {"largest_r_pm_per_V": 18.9, "largest_n3r_pm_per_V": 889, "largest_n3r_over_the_permittivity_along_the_field_pm_per_V": 27.9, "of_the_largest_r": {"light_polarised": "at θ = 46° from z and φ = 40° from x", "field": "at θ = 82° from z and φ = 43° from x", "electrons_part_pm_per_V": 7.58, "ions_part_pm_per_V": 11.3, "clamped_permittivity_along_the_field": 37.5, "vibrations_that_give_most": [{"frequency_cm-1": 70, "part_pm_per_V": 8.76, "kinetic_energy": "43% on Sn, 42% on Te and 15% on In"}, {"frequency_cm-1": 57, "part_pm_per_V": 2.85, "kinetic_energy": "58% on Te, 31% on In and 11% on Sn"}]}, "of_the_largest_n3r": {"light_polarised": "at θ = 54° from z and φ = 40° from x", "field": "at θ = 80° from z and φ = 43° from x", "refractive_index": 3.657, "r_pm_per_V": 18.2, "electrons_part_pm_per_V": 7.44, "ions_part_pm_per_V": 10.7, "vibrations_that_give_most": [{"frequency_cm-1": 70, "part_pm_per_V": 8.3, "kinetic_energy": "43% on Sn, 42% on Te and 15% on In"}, {"frequency_cm-1": 57, "part_pm_per_V": 2.7, "kinetic_energy": "58% on Te, 31% on In and 11% on Sn"}]}, "of_the_largest_n3r_over_the_permittivity": {"light_polarised": "at θ = 59° from z and φ = 39° from x", "field": "at θ = 35° from z and φ = 43° from x", "refractive_index": 3.719, "r_pm_per_V": 12.6, "electrons_part_pm_per_V": 6.73, "ions_part_pm_per_V": 5.86, "clamped_permittivity_along_the_field": 23.2, "vibrations_that_give_most": [{"frequency_cm-1": 70, "part_pm_per_V": 4.52, "kinetic_energy": "43% on Sn, 42% on Te and 15% on In"}, {"frequency_cm-1": 57, "part_pm_per_V": 1.47, "kinetic_energy": "58% on Te, 31% on In and 11% on Sn"}]}, "r_pm_per_V": {"r41": -18.6, "r63": -4.97, "r51": -2.38, "r13": -0.85}, "electrons_parts_pm_per_V": {"r41": -7.29, "r63": -5.02, "r51": -0.58, "r13": -0.4}, "ions_parts_pm_per_V": {"r41": -11.3, "r63": 0.06, "r51": -1.8, "r13": -0.45}, "refractive_indices_for_light_polarised": {"across c": 3.935, "along c": 3.267}}, "structure": {"cell": {"a": 7.308, "c": 9.256}, "sites": [["In", "2a", 0, 0, 0], ["In", "2c", 0, 0.5, 0.25], ["Sn", "2b", 0, 0, 0.5], ["Te", "8g", 0.2224, 0.2401, 0.8422]], "relaxed_in": "r²SCAN+rVV10", "starting_structure": "a calculated one from the Open Quantum Materials Database"}, "ground_state": {"method": "r²SCAN+rVV10", "program": "dft", "energy_above_hull_meV_per_atom": 94, "magnetic_order": "none"}, "notes_on_the_results": {"notes": ["The electrons' response keeps r²SCAN's own gap, which is about 0.5 eV on its k-mesh, though a mesh can miss the band edges. The cell is clamped, as above its acoustic resonances, so the part that a piezoelectric strain adds is left out.", "The remaining notes are on the crystal's structure and ground state.", "In a separate calculation of its elastic constants at 0 K, a strain lowered the structure's energy, so it came out mechanically unstable. These values are for it undistorted.", "The crystal's relaxation moved far from the starting structure.", "In r²SCAN+rVV10, a gap as narrow as this crystal's is often half the real one, or less."]}, "run_times": {"this_property": ["r²SCAN DFPT Raman tensors and χ⁽²⁾ with their ground state (7 atoms, 4×4×4 k-mesh, 7×7×7 k-mesh for the density and further k-points of its own for the field's response): 74 min on 16 vCPUs (Intel Xeon).", "r²SCAN+rVV10 finite-difference Γ-point phonons with their ground state (7 atoms, 108 k-points): 98 s on 16 vCPUs (Intel Xeon).", "r²SCAN DFPT permittivity and Born charges with their ground state (7 atoms, 108 k-points, 256-point k-mesh for the density and further k-points of its own for the field's response): 1.7 min on 16 vCPUs (Intel Xeon).", "Together these used 21 vCPU-hours."]}}